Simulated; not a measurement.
{"formula": "BaY2O2", "space_group": "I4/mmm", "property": "shifts of the vibrations at Γ with pressure", "method": {"name": "harmonic modes at Γ, from force constants by displacements in r²SCAN+rVV10, in cells with 2% less and more volume, with the shape and atoms relaxed", "program": "The DFT code, with our own scripts for the modes and their slopes", "known_error": "In our only test on a metal, Sb, the slope was nearly twice the measured one, while in 14 insulators without moments, half of 62 measured slopes, all under 10 cm⁻¹ per GPa, were met within 0.4."}, "notes": ["A Grüneisen parameter is −d ln ν/d ln V, and a slope is that times the frequency over the bulk modulus, both at zero pressure and 0 K.", "Under 50 cm⁻¹ neither a Grüneisen parameter nor a slope counts as a value, since a small error in the forces can change them much.", "In our tests, two codes' Grüneisen parameters differed by up to 0.15 for lines above 170 cm⁻¹, and mostly by up to 0.4 for those from 90 to 150, and none under 90 was compared. For a line near 90 cm⁻¹ that pressure softens fast, they were −5.9 and −4.4.", "In our tests on 20 non-magnetic metals in r²SCAN, 1.5 times the k-points along each axis changed the highest line's Grüneisen parameter by 3% or less in 18, and by 10 and 14% in the other two.", "The k-points can move a metal's low modes far: in our tests a denser mesh raised one by half in one metal, and made a large imaginary one real in another.", "Wavevectors q are in the reciprocal axes of the conventional cell."], "caution": "Some of these results are doubtful; see the notes after them.", "values": {"highest_mode_slope_cm-1_per_GPa": 11.8, "highest_mode_gruneisen_parameter": 0.82, "least_gruneisen_parameter_of_modes_from_50_cm-1": 0.15, "modes": [{"frequency_cm-1": 35, "symmetry": "Eu", "allowed_in": "infrared", "gruneisen_parameter": null, "slope_cm-1_per_GPa": null, "kinetic_energy_and_motion": "Ba 60%, Y 33%"}, {"frequency_cm-1": 81, "symmetry": "A2u", "allowed_in": "infrared", "gruneisen_parameter": 2.4, "slope_cm-1_per_GPa": 5.5, "kinetic_energy_and_motion": "Ba 60%, Y 35%"}, {"frequency_cm-1": 173, "symmetry": "Eg", "allowed_in": "Raman", "gruneisen_parameter": 0.15, "slope_cm-1_per_GPa": 0.7, "kinetic_energy_and_motion": "Y 99%"}, {"frequency_cm-1": 217, "symmetry": "A1g", "allowed_in": "Raman", "gruneisen_parameter": 0.85, "slope_cm-1_per_GPa": 5.3, "kinetic_energy_and_motion": "Y 100%"}, {"frequency_cm-1": 294, "symmetry": "B1g", "allowed_in": "Raman", "gruneisen_parameter": 0.33, "slope_cm-1_per_GPa": 2.8, "kinetic_energy_and_motion": "O 100%"}, {"frequency_cm-1": 356, "symmetry": "A2u", "allowed_in": "infrared", "gruneisen_parameter": 0.78, "slope_cm-1_per_GPa": 8.0, "kinetic_energy_and_motion": "O 86%; stretches Y–O"}, {"frequency_cm-1": 375, "symmetry": "Eu", "allowed_in": "infrared", "gruneisen_parameter": 0.8, "slope_cm-1_per_GPa": 8.5, "kinetic_energy_and_motion": "O 84%, Y 16%; stretches Y–O"}, {"frequency_cm-1": 505, "symmetry": "Eg", "allowed_in": "Raman", "gruneisen_parameter": 0.82, "slope_cm-1_per_GPa": 11.8, "kinetic_energy_and_motion": "O 99%; stretches Y–O"}], "bulk_modulus_GPa": 35, "percent_change_of_axes_for_1_percent_of_volume": {"a": 0.28, "c": 0.45}}, "structure": {"cell": {"a": 3.961, "c": 18.321}, "sites": [["Ba", "2a", 0, 0, 0], ["Y", "4e", 0, 0, 0.3063], ["O", "4d", 0, 0.5, 0.25]], "relaxed_in": "r²SCAN+rVV10", "starting_structure": "a calculated one from the Alexandria database"}, "ground_state": {"method": "r²SCAN+rVV10", "program": "dft", "energy_above_hull_meV_per_atom": 85, "magnetic_order": "none"}, "notes_on_the_results": {"notes": ["If it's really a metal, free electrons largely hide the infrared lines.", "Its harmonic spectrum, by frozen waves, has a mode of 25i cm⁻¹ at q = (1/2, 0, 0), so the crystal may distort at 0 K, and all of this is for the undistorted structure."]}, "run_times": {"this_property": ["r²SCAN+rVV10 relaxation in a fixed cell, 5 runs (5 atoms, 675 k-points): from 6 s (1 step) to 14 s (3 steps) on 16 vCPUs (Intel Xeon), summing to 45 s.", "r²SCAN+rVV10 finite-difference Γ-point phonons with their ground state, 3 runs (5 atoms, 675 k-points): 2.5 to 4.6 min each on 16 vCPUs (Intel Xeon), summing to 11 min.", "Together these used 3.2 vCPU-hours."]}}